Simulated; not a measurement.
{"formula": "Ba2Ag2CuZnF14", "space_group": "C2/c", "property": "relaxed structure and formation energy", "method": {"name": "r²SCAN+U (U = 3 eV on Cu)", "program": "dft", "known_error": "On oxides, oxysalts and halides of mono- and divalent Cu in our tests, each left out of the fit of its elements' energies, it missed measured formation enthalpies by 0.02 eV per atom on average. Its competing phases and elements may have used any of our builds. Put on one zero, their energies agreed within 0.13 meV per atom in nine of ten, but about one magnetic run in fifty ended in another state."}, "notes": ["DFT took every step of the relaxation. No distortion of lower symmetry was looked for, except any that an order of spins or orbitals brings, so the crystal may be unstable against one.", "The hull is built from a list of measured and predicted phases of these elements, in the same method. Most of those were relaxed by a learned potential and then loosely by DFT, which in a few left the potential's cell as it was.", "The energies of the metals with a U, and of O₂, F₂ and Cl₂, each have a shift that is fitted to measured formation enthalpies.", "A label such as F1 counts that element's sites, in the structure's order.", "Our list of phases has no other structure of this formula, so none was compared.", "The relaxed crystal is itself among the listed phases, one from the Materials Project.", "Its gap is called direct or indirect in the zone of the magnetic cell, which is twice as large as the crystal's primitive cell and folds its bands.", "r²SCAN+U can choose the wrong magnetic order, or give one to a crystal that really has none.", "Where Cu is beyond divalent, the gap and the moments can be false: r²SCAN with a U gave both to LaCuO₃, whose films are paramagnetic metals (Wang et al., arXiv:2504.07369, 2025)."], "caution": "Some of these results are doubtful; see the notes after them.", "structure": {"cell": {"a": 14.109, "b": 5.235, "c": 14.85, "beta": 90.51}, "sites": [["Ag", "8f", 0.1169, 0.4823, 0.3732], ["Ba", "8f", 0.1847, 0.4222, 0.1206], ["Cu", "4a", 0, 0, 0], ["Zn", "4e", 0, 0.9481, 0.25], ["F", "8f", 0.0131, 0.3675, 0.6669], ["F", "8f", 0.0424, 0.0889, 0.1181], ["F", "8f", 0.0757, 0.3057, 0.494], ["F", "8f", 0.1108, 0.1771, 0.281], ["F", "8f", 0.1372, 0.2003, 0.9553], ["F", "8f", 0.1773, 0.3058, 0.7713], ["F", "8f", 0.2463, 0.1001, 0.5877]], "relaxed_in": "r²SCAN+U (U = 3 eV on Cu)", "before_relaxation": {"source": "a calculated one from the Materials Project", "space_group": "C2/c", "cell": {"a": 14.398, "b": 5.41, "c": 15.458, "beta": 91.7}, "sites": [["Ag", "8f", 0.1172, 0.4721, 0.3726], ["Ba", "8f", 0.1866, 0.4132, 0.1257], ["Cu", "4a", 0, 0, 0], ["Zn", "4e", 0, 0.925, 0.25], ["F", "8f", 0.0141, 0.3764, 0.6653], ["F", "8f", 0.0445, 0.0757, 0.1125], ["F", "8f", 0.0752, 0.2828, 0.4908], ["F", "8f", 0.1043, 0.1693, 0.2781], ["F", "8f", 0.1425, 0.2236, 0.9596], ["F", "8f", 0.1753, 0.3039, 0.771], ["F", "8f", 0.2448, 0.1183, 0.5953]]}}, "values": {"formation_energy_eV_per_atom": -2.418, "energy_above_hull_meV_per_atom": 43, "band_gap_eV": 1.15, "gap_is_direct": true, "least_direct_gap_eV": 1.15, "density_g_per_cm3": 5.36, "volume_Å3_per_atom": 13.71, "magnetic_order": "antiferromagnetic", "kind_of_order_is_decided_in_this_method": true, "net_moment_μB_per_formula_unit": 0.0, "dimensions_of_bonding": 3, "is_polar": false, "nearest_neighbours_Å": {"Cu–F": 1.91, "Zn–F": 2.02, "Ag–F": 2.06, "Ba–F": 2.66}, "neighbours": {"Ag": "6 F at 2.06 to 2.11 Å [AgF₆ octahedron, angles 83 to 102°]", "Ba": "10 F at 2.66 to 2.91 Å [1 more F at 3.38 Å]", "Cu": "6 F (2 at 1.91, 2 at 1.93 and 2 at 2.30 Å) [CuF₆ octahedron, uneven bonds, angles 84 to 96°]", "Zn": "6 F (2 at 2.02, 2 at 2.07 and 2 at 2.18 Å)", "F1 and F4": "1 Zn at 2.02 to 2.07 Å, 1 Ag at 2.08 to 2.11 Å (Zn–F–Ag 113 to 129°) and 1 Ba at 2.75 to 2.91 Å", "F2": "1 Cu at 1.91 Å, 1 Zn at 2.18 Å (Cu–F–Zn 131°) and 1 Ba at 2.66 Å", "F3": "1 Cu at 1.93 Å, 1 Ag at 2.10 Å (Cu–F–Ag 124°) and 1 Ba at 2.81 Å", "F5": "1 Ag at 2.08 Å, 1 Cu at 2.30 Å (Ag–F–Cu 115°) and 2 Ba at 2.79 and 2.84 Å", "F6 and F7": "1 Ag at 2.06 to 2.07 Å and 2 Ba at 2.66 to 2.91 Å"}, "shortest_distances_of_other_pairs_Å": {"Ag–Zn": 3.46, "Ag–Cu": 3.56, "Ag–Ba": 3.62, "Cu–Zn": 3.72, "Ba–Cu": 3.85}, "lowest_mixture_of_other_formulas": [{"formula": "Ba3Cu2F12", "space_group": "Pnnm", "share_of_atoms": 0.425, "formation_energy_eV_per_atom": -3.053, "structure_is_by_analogy": true}, {"formula": "BaAg2F8", "space_group": "I-4", "share_of_atoms": 0.275, "formation_energy_eV_per_atom": -2.08, "structure_is_by_analogy": true}, {"formula": "AgF2", "space_group": "Pbca", "share_of_atoms": 0.15, "formation_energy_eV_per_atom": -1.342, "structure_is_from": "the Materials Project"}, {"formula": "ZnF2", "space_group": "P4_2/mnm", "share_of_atoms": 0.15, "formation_energy_eV_per_atom": -2.605, "structure_is_from": "the Materials Project"}], "energy_above_that_mixture_meV_per_atom": 43}, "notes_on_the_results": {"notes": ["Through its 6 F, Ag shares a face with 1 Ba, edges with 2 Ba, and corners with 2 Ba, 2 Cu and 2 Zn. Through its 10 F, Ba shares a face with 1 Ag, edges with 2 Ag, 1 Ba, 1 Cu and 1 Zn, and corners with 2 Ag, 4 Ba, 2 Cu and 1 Zn. Through its 6 F, Cu shares edges with 2 Ba, and corners with 4 Ag, 4 Ba and 2 Zn. Through its 6 F, Zn shares edges with 2 Ba, and corners with 4 Ag, 2 Ba and 2 Cu.", "Started from a learned potential's guess instead, DFT ends with 38 of the 40 atoms over 0.15 Å from the places that are given, by up to 1.02 Å for F, in a cell that is strained by up to 14%. That is 38 meV higher for all 40 atoms together, though on another k-mesh.", "The formation energy is relative to fcc Ag, bcc Ba, Cu's fitted energy, hcp Zn and F₂'s fitted energy.", "Occupations of the d shells' natural orbitals, out of 1 for each spin, with U = 3 eV on Cu: Cu, majority 1.00 × 2, 0.99 × 2, 0.98 and minority 1.00 × 2, 0.99, 0.98, 0.22.", "The electrons with a U may settle in several states, and this is the lowest that a search found in this cell.", "The crystal has moments on Ag, which has no U, and in our tests on such compounds the gap in r²SCAN+U was typically a third of HSE06's."]}, "run_times": {"relaxation_and_ground_state": ["The learned potential PET-MAD, first guess at the structure, which DFT may not use (40 atoms): 16 s on 4 vCPUs (Intel Xeon).", "r²SCAN+U single point, 53 runs: from 9 s (40 atoms, 9 k-points, spin-polarised, light settings) to 2.5 min (160 atoms, 12 k-points, spin-polarised, light settings) on 16 vCPUs, summing to 38 min.", "r²SCAN+U search for the lowest filling of the orbitals, 2 runs (40 atoms, 5 k-points, spin-polarised, light settings): 6.0 to 11 min each on 4 vCPUs.", "r²SCAN+U search for the lowest filling of the orbitals, 2 runs (spin-polarised, light settings): 23 s (40 atoms, 9 k-points) and 29 s (80 atoms, 4 k-points) on 16 vCPUs (AMD EPYC).", "r²SCAN+U relaxation, 7 runs (spin-polarised): from 32 s (40 atoms, 30 k-points, 2 steps) to 5.1 min (40 atoms, 80 k-points, 16 steps) on 16 vCPUs, summing to 11 min.", "r²SCAN+U single point with band energies, 2 runs (80 atoms, 48 k-points, bands at 37 k-points, spin-polarised): 2.4 to 3.1 min each on 16 vCPUs (AMD EPYC).", "Together these used 16 vCPU-hours."]}}